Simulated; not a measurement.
{"formula": "Pd5GaBi", "space_group": "P4/mmm", "property": "relaxed structure and formation energy", "method": {"name": "r²SCAN", "program": "dft", "known_error": "On alloys and other crystals with few anions or none in our tests, it missed measured formation enthalpies by 0.05 eV per atom and volumes by 1.5% on average. Its competing phases and elements may have used any of our builds. Put on one zero, their energies agreed within 0.13 meV per atom in nine of ten, but about one magnetic run in fifty ended in another state."}, "notes": ["A learned potential took the relaxation's first steps, and DFT finished it. No distortion of lower symmetry was looked for, except any that an order of spins or orbitals brings, so the crystal may be unstable against one.", "The values with spin–orbit coupling rest on a further run, with no atom moved. All the others leave it out. In our tests on four compounds of Pb, formation energies lay 0.12 eV per atom below measured enthalpies on average without the coupling, and 0.03 below with it.", "The hull is built from a list of measured and predicted phases of these elements, in the same method. Most of those were relaxed by a learned potential and then loosely by DFT, which in a few left the potential's cell as it was.", "In our tests the cohesive energies of 22 transition metals missed by 0.4 eV per atom on average, and a compound carries its elements' errors in proportion.", "Without spin–orbit coupling, which lowers free atoms of Tl, Pb, Bi and Po, the cohesive energy is too high.", "The states at the Fermi level are averaged over about 0.1 eV.", "A label such as Pd1 counts that element's sites, in the structure's order.", "The formation energy is relative to fcc Pd (ferromagnetic in r²SCAN, unlike the real metal; the moments lower that metal by about 10 meV per Pd atom), α-Ga and rhombohedral Bi.", "Our list of phases has no other structure of this formula, so none was compared."], "structure": {"cell": {"a": 3.983, "c": 7.561}, "sites": [["Pd", "1a", 0, 0, 0], ["Pd", "4i", 0, 0.5, 0.2446], ["Ga", "1c", 0.5, 0.5, 0], ["Bi", "1b", 0, 0, 0.5]], "relaxed_in": "r²SCAN", "before_relaxation": {"source": "a guess, made by putting other elements into another crystal's structure, and relaxing or resizing it with learned potentials", "space_group": "P4/mmm", "cell": {"a": 4.004, "c": 7.531}, "sites": [["Pd", "1a", 0, 0, 0], ["Pd", "4i", 0, 0.5, 0.2436], ["Ga", "1c", 0.5, 0.5, 0], ["Bi", "1b", 0, 0, 0.5]]}}, "values": {"formation_energy_eV_per_atom": -0.38, "energy_above_hull_meV_per_atom": 33, "cohesive_energy_eV_per_atom": 4.04, "band_gap_eV": 0.0, "states_at_fermi_level_per_eV_per_atom": 0.19, "unenhanced_sommerfeld_coefficient_mJ_per_K2_per_mol_of_atoms": 0.45, "density_g_per_cm3": 11.22, "volume_Å3_per_atom": 17.14, "magnetic_order": "none", "formation_energy_with_spin_orbit_eV_per_atom": -0.356, "band_gap_with_spin_orbit_eV": 0.0, "states_at_fermi_level_with_spin_orbit_per_eV_per_atom": 0.19, "dimensions_of_bonding": 3, "is_polar": false, "nearest_neighbours_Å": {"Pd–Ga": 2.72, "Pd–Pd": 2.72, "Pd–Bi": 2.77}, "neighbours": {"Pd1": "8 Pd at 2.72 Å and 4 Ga at 2.82 Å [cuboctahedron]", "Pd2": "6 Pd (2 at 2.72 and 4 at 2.82 Å), 2 Ga at 2.72 Å and 2 Bi at 2.77 Å", "Ga": "12 Pd (8 at 2.72 and 4 at 2.82 Å) [cuboctahedron]", "Bi": "8 Pd at 2.77 Å [distorted cube]"}, "shortest_distances_of_other_pairs_Å": {"Ga–Ga": 3.98, "Bi–Bi": 3.98}, "lowest_mixture_of_other_formulas": [{"formula": "Pd3Bi", "space_group": "Pmma", "share_of_atoms": 0.571, "formation_energy_eV_per_atom": -0.239, "structure_is_from": "the Materials Project"}, {"formula": "Pd2Ga", "space_group": "Pnma", "share_of_atoms": 0.429, "formation_energy_eV_per_atom": -0.645, "structure_is_from": "the Materials Project"}], "energy_above_that_mixture_meV_per_atom": 33}, "notes_on_the_results": {"notes": ["The relaxed crystal is itself among the listed phases, one built by analogy with a form of Pd₅GaAs.", "No lower state came from starting with parallel spins.", "Its electrons could fill whole bands, but these overlap the next by at least 1.41 eV."]}, "run_times": {"relaxation_and_ground_state": ["The learned potential PET-MAD, first guess at the structure, which DFT may not use (7 atoms): 11 s on 4 vCPUs (AMD EPYC).", "r²SCAN single point, 5 runs (7 atoms): from 7 s (294 k-points, light settings) to 14 s (810 k-points) on 4 vCPUs (AMD EPYC), summing to 55 s.", "r²SCAN relaxation (7 atoms, 300 k-points, 6 steps): 17 s on 4 vCPUs (AMD EPYC).", "r²SCAN relaxation (7 atoms, 810 k-points, 5 steps): 13 s on 16 vCPUs (AMD EPYC).", "r²SCAN single point with band energies (7 atoms, 384 k-points, bands at 186 k-points): 19 s on 4 vCPUs (AMD EPYC).", "r²SCAN single point with density of states (7 atoms, 144 k-points, 1,152-point k-mesh for the density of states): 14 s on 4 vCPUs (AMD EPYC).", "r²SCAN+SOC single point with density of states (7 atoms, 144 k-points, 1,152-point k-mesh for the density of states): 18 s on 16 vCPUs (AMD EPYC).", "Together these used 16 vCPU-minutes."]}}